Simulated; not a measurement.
{"formula": "SrMgBiF", "space_group": "P4/nmm", "property": "Seebeck coefficient against doping and temperature", "of": {"carriers": "holes"}, "method": {"name": "Boltzmann equation at a constant relaxation time, on r²SCAN's bands with spin–orbit coupling and without rVV10", "program": "The DFT code and BoltzTraP2 26.3.1", "known_error": "In our tests on 18 doped crystals with gaps under 1 eV in r²SCAN, it missed 76 measured coefficients by 24 μV/K in the median, and nine in ten by under 100. Our checks add no k-points between the lines that a note describes, so a value can occasionally be off by several times what they show, above all where many bands cross near an edge, as in a supercell."}, "notes": ["Each mass is that of one parabolic band with as many holes and the same conductivity or Seebeck coefficient. Those are of the holes alone, and count the undoped crystal's own among them.", "While one sign of carrier conducts, the coefficient depends on how the relaxation time changes with energy, and not on its length. The second set of values has scattering in proportion to the density of states, which in doped crystals missed measurements by more, nearly always falling short, and sometimes had the wrong sign.", "Doping only moves the Fermi level in the static crystal's bands, which is crude at 10²¹ per cm³. Phonon drag and polarons are left out, and whether the crystal can be so doped or so heated isn't calculated.", "The remaining notes are on the crystal's structure and ground state.", "Without spin–orbit coupling, the gap in r²SCAN+rVV10 of a compound of Pb, Bi or Po can be far wider than the real one, as it is in PbTe and Bi₂Te₃.", "With spin–orbit coupling a gap in r²SCAN+rVV10 is usually too narrow, so it needn't be nearer the real one than the gap without."], "caution": "Some of these results are doubtful; see the notes after them.", "values": {"net_doping_per_cm3": [1e+18, 1e+19, 1e+20, 1e+21], "seebeck_coefficient_microvolt_per_K": {"300 K": [453, 256, 76, 52], "600 K": [531, 335, 156, 85], "900 K": [308, 404, 228, 109]}, "seebeck_coefficient_with_scattering_by_density_of_states_microvolt_per_K": {"300 K": [433, 236, 51, 41], "600 K": [488, 292, 97, 46], "900 K": [118, 327, 144, 57]}, "seebeck_coefficient_by_axis_microvolt_per_K": {"a": {"300 K": [453, 256, 76, 52], "600 K": [531, 335, 156, 85], "900 K": [341, 405, 228, 109]}, "c": {"300 K": [451, 257, 90, 36], "600 K": [508, 338, 153, 83], "900 K": [-579, 269, 218, 131]}}, "conductivity_over_relaxation_time_1e18_per_ohm_m_s": {"300 K": [0.07, 0.7, 6.0, 38], "600 K": [0.06, 0.59, 5.3, 38], "900 K": [0.082, 0.51, 4.7, 37]}, "conductivity_over_relaxation_time_by_axis_1e18_per_ohm_m_s": {"a": {"300 K": [0.1, 1.0, 9.0, 57], "600 K": [0.089, 0.88, 7.9, 56], "900 K": [0.12, 0.76, 7.0, 56]}, "c": {"300 K": [0.0012, 0.011, 0.11, 0.47], "600 K": [0.001, 0.01, 0.092, 0.49], "900 K": [0.009, 0.0095, 0.079, 0.54]}}, "undoped_seebeck_coefficient_microvolt_per_K": {"600 K": -108, "900 K": -78}, "undoped_seebeck_coefficient_with_scattering_by_density_of_states_microvolt_per_K": {"600 K": -383, "900 K": -215}, "undoped_seebeck_coefficient_by_axis_microvolt_per_K": {"a": {"600 K": -55, "900 K": -25}, "c": {"600 K": -798, "900 K": -633}}, "undoped_conductivity_over_relaxation_time_1e18_per_ohm_m_s": {"600 K": 0.0033, "900 K": 0.068}, "undoped_conductivity_over_relaxation_time_by_axis_1e18_per_ohm_m_s": {"a": {"600 K": 0.0047, "900 K": 0.094}, "c": {"600 K": 0.00071, "900 K": 0.018}}, "undoped_carriers_of_each_sign_per_cm3": {"600 K": 2.3e+16, "900 K": 5.8e+17}, "fermi_level_below_the_valence_band_top_eV": {"300 K": [-0.08, -0.01, 0.09, 0.33], "600 K": [-0.21, -0.08, 0.07, 0.33], "900 K": [-0.34, -0.18, 0.02, 0.31]}, "conductivity_mass_in_electron_masses": {"300 K": [0.4, 0.4, 0.47, 0.74], "600 K": [0.47, 0.48, 0.54, 0.74], "900 K": [0.55, 0.56, 0.6, 0.76]}, "seebeck_mass_in_electron_masses": {"300 K": [0.73, 0.71, 0.56, 1.8], "600 K": [0.68, 0.68, 0.7, 1.5], "900 K": [0.8, 0.81, 0.87, 1.3]}, "highest_power_factor_over_relaxation_time_1e10_W_per_m_K2_s": {"300 K": 11, "600 K": 28, "900 K": 44}, "doping_at_that_power_factor_per_cm3": {"300 K": 8e+20, "600 K": 9e+20, "900 K": 9e+20}, "seebeck_coefficient_at_that_power_factor_microvolt_per_K": {"300 K": 60, "600 K": 92, "900 K": 117}, "with_a_coefficient_of_at_least_100_microvolt_per_K": {"highest_power_factor_over_relaxation_time_1e10_W_per_m_K2_s": {"300 K": 5.5, "600 K": 27}, "doping_at_that_power_factor_per_cm3": {"300 K": 3e+19, "600 K": 7e+20}, "seebeck_coefficient_at_that_power_factor_microvolt_per_K": {"300 K": 172, "600 K": 100}}, "gap_of_these_bands_eV": 0.75}, "structure": {"origin_choice": 2, "cell": {"a": 4.508, "c": 9.441}, "sites": [["Sr", "2c", 0.25, 0.25, 0.3763], ["Mg", "2a", 0.75, 0.25, 0], ["Bi", "2c", 0.25, 0.25, 0.8041], ["F", "2b", 0.75, 0.25, 0.5]], "relaxed_in": "r²SCAN+rVV10", "starting_structure": "a calculated one from the Alexandria database"}, "ground_state": {"method": "r²SCAN+rVV10", "program": "dft", "energy_above_hull_meV_per_atom": 14, "magnetic_order": "none"}, "notes_on_the_results": {"notes": ["The undoped crystal's own electrons and holes change the coefficient by 10 μV/K or more up to 10¹⁸ per cm³ at 900 K, and the second set's often at heavier doping and lower temperature too. Those values hang on the gap, and on giving electrons and holes the same relaxation time. r²SCAN usually makes a gap too narrow. HSE06 gives these bands a gap of 0.78 eV.", "The bands have a gap of 0.75 eV, against a gap of 1.27 eV without spin–orbit coupling.", "Within 0.3 eV of their top, the valence bands have maxima at Z (one valley). Valleys with a barrier of under 15 meV between them count as one. Where two bands cross, the interpolation can make the crossing look like a valley.", "The sums count the calculated bands' states within 1.2 eV of the band edges, with BoltzTraP2's limit on the Fermi function's argument (fd._FD_XMAX) set to 60. For the second set, our script finds the mean squared velocity at each energy in bins of 0.005 meV, on up to eight randomly shifted k-meshes.", "BoltzTraP2 interpolated the bands from 313 k-points that symmetry leaves distinct, and misses further points near the edges by about 1 meV. The crystal's lattice planes lie up to 9.4 Å apart, so each k-point near a band edge was put on a line of 12 across the zone, at right angles to those planes. As a check, the sums were repeated with lines of half as many, and with a Fourier series that is smoother from one line to the next, each time with other random shifts. That changes the given tables of Seebeck coefficients and conductivities by 1% or less, with a coefficient's size taken as at least 86 μV/K and at most 500.", "The undoped values hang on the gap, and the coefficient above all on the assumption that electrons and holes have the same relaxation time. At 600 K they hold only for a perfect crystal, since a real one's defects can outnumber so few carriers. At 300 K so few carriers cross the gap that they aren't given.", "The values without an axis are for grains of all orientations side by side. It can conduct under 5% as well along c as it does at best, so the coefficient there is of little use, and a few carriers of the other sign can set it.", "The highest power factor is sought among the dopings of 10¹⁷ to 10²¹ per cm³ that give the coefficient the carriers' own sign, and leave the Fermi level within 0.5 eV of the gap. At 300 and 600 K its coefficient is under 100 μV/K in size, so the carriers' own conduction of heat would leave a poor thermoelectric."]}, "run_times": {"this_property": ["r²SCAN single point, 2 runs (8 atoms): 7 s (75 k-points) and 8 s (192 k-points) on 4 vCPUs (AMD EPYC).", "r²SCAN single point with band energies, 3 runs (8 atoms, 75 k-points): from 7 s (bands at 13 k-points) to 13 s (bands at 59 k-points) on 4 vCPUs (AMD EPYC), summing to 30 s.", "r²SCAN+SOC single point with band energies, 3 runs (8 atoms, 75 k-points): from 15 s (bands at 30 k-points) to 23 s (bands at 97 k-points) on 16 vCPUs (Intel Xeon), summing to 55 s.", "r²SCAN+SOC single point with band energies (8 atoms, 75 k-points, bands at 7 k-points): 20 s on 4 vCPUs (Intel Xeon).", "r²SCAN+SOC single point with band energies (8 atoms, 75 k-points, bands at 133 k-points): 3.8 min on 4 vCPUs (Intel Xeon).", "BoltzTraP2, band interpolation and Boltzmann transport, 3 runs (8 atoms, 5 bands): from 9 s to 17 s (both of those: 313 irreducible k-points) on 4 vCPUs (AMD EPYC), summing to 38 s.", "BoltzTraP2, band interpolation and search for valleys (8 atoms, 5 bands, 186 irreducible k-points): 5 s on 4 vCPUs (AMD EPYC).", "Together these used 37 vCPU-minutes."]}}